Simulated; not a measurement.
{"formula": "Tl2HgPaBr6", "space_group": "P1", "property": "relaxed structure and formation energy", "method": {"name": "r²SCAN+rVV10", "program": "dft", "known_error": "On compounds of Pa to Cm in our tests, with or without rVV10, it missed over 50 measured formation enthalpies by 0.07 to 0.08 eV per atom and 147 volumes by 2.2% on average. Its competing phases and elements may have used any of our builds. Put on one zero, their energies agreed within 0.13 meV per atom in nine of ten, but about one magnetic run in fifty ended in another state."}, "notes": ["DFT took every step of the relaxation. No distortion of lower symmetry was looked for, except any that an order of spins or orbitals brings, so the crystal may be unstable against one.", "The values with spin–orbit coupling rest on a further run, with no atom moved and the spins started along c. All the others leave it out. With Pa to Cm we haven't tested the coupling's effect on the formation energy against measurement, and it can differ much between functionals and between programs.", "The hull is built from a list of measured and predicted phases of these elements, in the same method. Most of those were relaxed by a learned potential and then loosely by DFT, which in a few left the potential's cell as it was.", "In our tests the cohesive energies of Th to Cm missed by up to 1 eV per atom.", "Without spin–orbit coupling, which lowers free atoms of Tl, Pb, Bi and Po, the cohesive energy is too high.", "A label such as Tl1 counts that element's sites, in the structure's order.", "Our list of phases has no other structure of this formula, so none was compared.", "Few compounds of Pa have been made, so a missing competing phase is likelier than usual.", "A partly filled 5f shell has several states in r²SCAN, and a calculation can end in one that is up to 0.1 eV per atom above the lowest, with another gap and another ranking of the magnetic orders.", "The moments on protactinium are the spins alone, without the orbital moment, which opposes the spin and is usually as large or larger. The real moments on protactinium, and their order, may be quite different, or they may vanish.", "Protactinium has no stable isotope, so this crystal is radioactive.", "With spin–orbit coupling a gap in r²SCAN+rVV10 is usually too narrow, so it needn't be nearer the real one than the gap without.", "r²SCAN+rVV10 can choose the wrong magnetic order, or give one to a crystal that really has none."], "caution": "Some of these results are doubtful; see the notes after them.", "values": {"formation_energy_eV_per_atom": -1.183, "energy_above_hull_meV_per_atom": 80, "cohesive_energy_eV_per_atom": 3.3, "band_gap_eV": 1.16, "gap_is_direct": false, "least_direct_gap_eV": 1.18, "density_g_per_cm3": 6.08, "volume_Å3_per_atom": 36.03, "magnetic_order": "ferromagnetic", "kind_of_order_is_decided_in_this_method": false, "net_moment_μB_per_formula_unit": 1.0, "formation_energy_with_spin_orbit_eV_per_atom": -1.139, "band_gap_with_spin_orbit_eV": 0.9, "dimensions_of_bonding": 3, "is_polar": true, "nearest_neighbours_Å": {"Pa–Br": 2.75, "Tl–Br": 3.17, "Tl–Hg": 3.32}, "neighbours": {"Tl1 and Tl2": "6 Br at 3.17 to 3.74 Å, 1 Hg at 3.32 to 3.40 Å and 1 Tl at 3.64 Å [more Br from 4.31 Å]", "Hg": "2 Tl at 3.32 and 3.40 Å (66° apart)", "Pa": "6 Br at 2.75 to 2.84 Å [PaBr₆ octahedron, angles 85 to 101°]", "Br1 and Br6": "1 Pa at 2.82 to 2.84 Å and 2 Tl at 3.20 to 3.30 Å", "Br2 and Br4": "1 Pa at 2.75 to 2.79 Å and 1 Tl at 3.17 to 3.18 Å", "Br3 and Br5": "1 Pa at 2.82 to 2.83 Å and 3 Tl at 3.33 to 3.74 Å"}, "lowest_mixture_of_other_formulas": [{"formula": "Tl2PaBr6", "space_group": "P2_1/c", "share_of_atoms": 0.9, "formation_energy_eV_per_atom": -1.403, "structure_is_from": "Alexandria"}, {"formula": "Hg", "share_of_atoms": 0.1}], "energy_above_that_mixture_meV_per_atom": 80}, "structure": {"cell": {"a": 6.675, "b": 9.403, "c": 7.57, "alpha": 68.76, "beta": 63.51, "gamma": 59.39}, "sites": [["Tl", "1a", 0, 0, 0], ["Tl", "1a", 0.6208, 0.2956, 0.6854], ["Hg", "1a", 0.4147, 0.2534, 0.1929], ["Pa", "1a", 1.0069, 0.7175, 0.6017], ["Br", "1a", 0.2805, 0.654, 0.8388], ["Br", "1a", 0.4494, 0.556, 0.3171], ["Br", "1a", 0.5893, -0.0818, 0.8754], ["Br", "1a", 0.7566, 0.7716, 0.3604], ["Br", "1a", 1.0066, 0.3971, 0.7929], ["Br", "1a", 1.0586, 0.0213, 0.3889]], "relaxed_in": "r²SCAN+rVV10", "before_relaxation": {"source": "a calculated one from the Alexandria database", "space_group": "P1", "cell": {"a": 8.207, "b": 8.262, "c": 8.952, "alpha": 62.86, "beta": 62.87, "gamma": 60.46}, "sites": [["Tl", "1a", 0, 0, 0], ["Tl", "1a", 0.4745, 0.4674, 0.5847], ["Hg", "1a", 0.3128, 0.3066, 0.0719], ["Pa", "1a", 0.817, 0.8125, 0.5567], ["Br", "1a", 0.0199, 0.7654, 0.7648], ["Br", "1a", 0.183, 0.6387, 0.3341], ["Br", "1a", 0.4567, 0.0082, 0.7682], ["Br", "1a", 0.6365, 0.8423, 0.3377], ["Br", "1a", 0.7718, 0.4508, 0.7646], ["Br", "1a", 0.8471, 0.179, 0.3377]]}}, "notes_on_the_results": {"notes": ["The lowest orders that were compared lie within 1 meV per magnetic atom of each other, so in this method the crystal would order only below about 10 K, if at all, unless other pairs of spins couple more strongly.", "The crystal's relaxation moved far from the starting structure.", "Through its 6 Br, Tl1 shares edges with 2 Tl and 2 Pa, and corners with 4 Tl (Tl–Br–Tl 122 to 173°) and 2 Pa. Through its 6 Br, Tl2 shares a face with 1 Pa, edges with 2 Tl and 1 Pa, and corners with 4 Tl (Tl–Br–Tl 122 to 173°) and 1 Pa. Through its 6 Br, Pa shares a face with 1 Tl, edges with 3 Tl, and corners with 3 Tl. That count leaves out Hg.", "The formation energy is relative to hcp Tl, solid Hg, tetragonal Pa and solid Br₂.", "The magnetic order is undecided, since the lowest states are too close to rank with confidence.", "The gap depends on the order: in r²SCAN+rVV10 and on the same k-points, another state, with opposed spins and no net moment, has a gap that is 0.05 eV wider.", "The band gap is indirect, from Γ to the zone-boundary point k = (0.5, 0, 0.5). Both edges of the gap belong to the majority spin. The least direct gap within one spin lies at the zone-boundary point k = (0.5, 0, 0.5). r²SCAN puts the filled 5f levels of protactinium too high and the empty ones too low, so the real gap may be much wider than r²SCAN's, as it was by 1.5 to 2 eV in our tests of three dioxides. Here k is in the reciprocal axes of the conventional cell."]}, "run_times": {"relaxation_and_ground_state": ["The learned potential PET-MAD, first guess at the structure, which DFT may not use (10 atoms): 22 s on 4 vCPUs (Intel Xeon).", "r²SCAN+rVV10 single point, 23 runs (spin-polarised): from 8 s (20 atoms, 12 k-points, light settings) to 26 s (20 atoms, 24 k-points, light settings) on 16 vCPUs, summing to 5.4 min.", "r²SCAN+rVV10 single point, 12 runs (10 atoms, light settings): from 11 s (18 k-points) to 21 s (24 k-points, spin-polarised) on 4 vCPUs (Intel Xeon), summing to 3.6 min.", "r²SCAN+rVV10 relaxation, 11 runs (spin-polarised): from 7 s (10 atoms, 18 k-points, 2 steps) to 77 s (20 atoms, 60 k-points, 2 steps) on 16 vCPUs, summing to 7.2 min.", "r²SCAN+rVV10 single point with band energies, 4 runs (10 atoms, spin-polarised): from 11 s (18 k-points, bands at 16 k-points) to 40 s (120 k-points, bands at 30 k-points) on 16 vCPUs, summing to 2.0 min.", "r²SCAN+rVV10+SOC single point with band energies, 2 runs (10 atoms, 18 k-points): 46 s (bands at 16 k-points) and 70 s (with a search for the band edges over many further k-points) on 16 vCPUs (Intel Xeon).", "Together these used 4.7 vCPU-hours."]}}